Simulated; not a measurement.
{"formula": "Ca3Fe2O5Cl2", "space_group": "I4/mmm", "property": "relaxed structure and formation energy", "method": {"name": "r²SCAN+U+rVV10 (U = 2.5 eV on Fe)", "program": "dft", "known_error": "On oxides and halides with a U in our tests, it missed measured formation enthalpies by 0.03 eV per atom and volumes by 2% on average. Its competing phases and elements may have used any of our builds. Put on one zero, their energies agreed within 0.13 meV per atom in nine of ten, but about one magnetic run in fifty ended in another state."}, "notes": ["The hull is built from a list of measured and predicted phases of these elements, in the same method. Most of those were relaxed by a learned potential and then loosely by DFT, which in a few left the potential's cell as it was.", "The energies of the metals with a U, and of O₂, F₂ and Cl₂, each have a shift that is fitted to measured formation enthalpies.", "A label such as Ca1 counts that element's sites, in the structure's order.", "The formation energy is relative to fcc Ca, Fe's fitted energy, O₂'s fitted energy and Cl₂'s fitted energy.", "Our list of phases has no other structure of this formula, so none was compared.", "Its gap is called direct or indirect in the zone of the magnetic cell, which is twice as large as the crystal's primitive cell and folds its bands.", "In our tests on oxides, the gap in r²SCAN with a U missed measured ones by 0.5 eV on average, and was about as often too wide as too narrow.", "r²SCAN+U+rVV10 can choose the wrong magnetic order, or give one to a crystal that really has none."], "caution": "Some of these results are doubtful; see the notes after them.", "structure": {"cell": {"a": 3.859, "c": 22.872}, "sites": [["Ca", "2a", 0, 0, 0], ["Ca", "4e", 0, 0, 0.1554], ["Fe", "4e", 0, 0, 0.4179], ["O", "2b", 0, 0, 0.5], ["O", "8g", 0, 0.5, 0.0932], ["Cl", "4e", 0, 0, 0.2948]], "relaxed_in": "r²SCAN+U+rVV10 (U = 2.5 eV on Fe)", "before_relaxation": {"source": "a calculated one from the Materials Project", "space_group": "I4/mmm", "cell": {"a": 3.899, "c": 23.554}, "sites": [["Ca", "2a", 0, 0, 0], ["Ca", "4e", 0, 0, 0.1525], ["Fe", "4e", 0, 0, 0.4187], ["O", "2b", 0, 0, 0.5], ["O", "8g", 0, 0.5, 0.0922], ["Cl", "4e", 0, 0, 0.2978]]}}, "values": {"formation_energy_eV_per_atom": -2.519, "energy_above_hull_meV_per_atom": 16, "band_gap_eV": 2.64, "gap_is_direct": false, "least_direct_gap_eV": 2.68, "density_g_per_cm3": 3.73, "volume_Å3_per_atom": 14.2, "magnetic_order": "antiferromagnetic", "kind_of_order_is_decided_in_this_method": true, "net_moment_μB_per_formula_unit": 0.0, "dimensions_of_bonding": 3, "is_polar": false, "nearest_neighbours_Å": {"Fe–O": 1.88, "Ca–O": 2.4, "Fe–Cl": 2.82}, "neighbours": {"Ca1": "12 O (4 at 2.73 and 8 at 2.88 Å) [CaO₁₂ cuboctahedron]", "Ca2": "4 O at 2.40 Å, 5 Cl (4 at 2.96 and 1 at 3.19 Å) and 4 Fe at 3.20 Å", "Fe": "5 O (1 at 1.88 and 4 at 1.95 Å) and 1 Cl at 2.82 Å [FeO₅Cl octahedron, uneven bonds, angles 83 to 97°]", "O1": "2 Fe at 1.88 Å (180° apart) and 4 Ca at 2.73 Å", "O2": "2 Fe at 1.95 Å (165° apart) and 4 Ca (2 at 2.40 and 2 at 2.88 Å)", "Cl": "1 Fe at 2.82 Å and 5 Ca (4 at 2.96 and 1 at 3.19 Å)"}, "shortest_distances_of_other_pairs_Å": {"Ca–Ca": 3.55, "Fe–Fe": 3.76}, "lowest_mixture_of_other_formulas": [{"formula": "Ca2Fe2O5", "space_group": "Pnma", "share_of_atoms": 0.5, "formation_energy_eV_per_atom": -2.457, "structure_is_from": "the Materials Project"}, {"formula": "Ca4OCl6", "space_group": "P6_3mc", "share_of_atoms": 0.306, "formation_energy_eV_per_atom": -2.87, "structure_is_from": "the Materials Project"}, {"formula": "CaFe2O4", "space_group": "Pnma", "share_of_atoms": 0.194, "formation_energy_eV_per_atom": -2.21, "structure_is_from": "the Materials Project"}], "energy_above_that_mixture_meV_per_atom": 16}, "measured": ["The measured optical gap is 2.08 eV, from a direct-gap Tauc fit, at an unstated temperature, by optical absorption, taken here to be of the form with space group I4/mmm (May et al., Physical Review Materials, 2025)."], "notes_on_the_results": {"notes": ["A learned potential took the relaxation's first steps, and DFT finished it. Its relaxation looked for no distortion of lower symmetry, except any that an order of spins or orbitals brings. A separate calculation of its harmonic phonons, in the same method, gave an imaginary mode. That may mean that the crystal would distort at 0 K, but in a metal or a magnet it can also be only an error of that calculation. These values are for the structure as given.", "Through its 12 O, Ca1 shares faces with 6 Ca and 8 Fe, and corners with 12 Ca. Through its 4 O and 5 Cl, Ca2 shares faces with 5 Ca and 4 Fe, edges with 4 Ca, and corners with 8 Ca and 1 Fe. Through its 5 O and 1 Cl, Fe shares faces with 8 Ca, and corners with 1 Ca and 5 Fe (Fe–O–Fe 165 to 180°).", "The relaxed crystal is itself among the listed phases, one from the Materials Project, and the Materials Project or the COD lists a sample in its space group.", "Occupations of the d shells' natural orbitals, out of 1 for each spin, with U = 2.5 eV on Fe: Fe, majority 1.00 × 3, 0.98 × 2 and minority 0.29, 0.24, 0.13 × 2, 0.11."]}, "run_times": {"relaxation_and_ground_state": ["r²SCAN+U+rVV10 single point, 7 runs (12 atoms, spin-polarised): from 11 s (49 k-points) to 22 s (256 k-points) on 4 vCPUs (AMD EPYC), summing to 1.9 min.", "r²SCAN+U+rVV10 single point, 8 runs (spin-polarised): from 9 s (24 atoms, 64 k-points, light settings) to 20 s (24 atoms, 128 k-points) on 16 vCPUs (AMD EPYC), summing to 99 s.", "r²SCAN+U+rVV10 search for the lowest filling of the orbitals (12 atoms, 25 k-points, spin-polarised, light settings): 32 s on 4 vCPUs (AMD EPYC).", "r²SCAN+U+rVV10 relaxation, 2 runs (spin-polarised): 12 s (12 atoms, 128 k-points, 8 steps) and 19 s (24 atoms, 36 k-points, 6 steps) on 16 vCPUs (AMD EPYC).", "r²SCAN+U+rVV10 single point (12 atoms, 128 k-points, light settings): 16 s on 4 vCPUs (AMD EPYC).", "r²SCAN+U+rVV10 single point with band energies, 4 runs (24 atoms, 128 k-points, spin-polarised): from 27 s (bands at 7 k-points) to 45 s (bands at 60 k-points) on 16 vCPUs (AMD EPYC), summing to 2.4 min.", "Together these used 83 vCPU-minutes."]}}